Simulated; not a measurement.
{"material": "amorphous Al₀.₈Pr₀.₂O₁.₅ on Si", "family": "amorphous insulators on silicon, germanium and other cubic channels", "design": {"channel": "Si", "host": "Al", "guest": "Pr", "share": 0.2, "nitrogen": 0}, "what": "one periodic stack of amorphous Al₀.₈Pr₀.₂O₁.₅ and Si(001), with two interfaces", "formula": "Al40Pr10O91Si88", "method": "A stack is periodic, with two abrupt interfaces on Si(001), and has no native oxide, interlayer, hydrogen or fixed charge. The insulator has just enough extra anions to take the electrons of the faces' cut bonds. The insulator was melted and quenched between the faces by the learned potential PET-MAD, with every mass set to 25 u, under restraints that keep the channel whole, its back bonds free of anions, the anions apart and the film unpolarised. Then r²SCAN relaxed it for up to about eight steps at one k-point, with the channel's inner planes held, and lined up the two sides by the potentials at their atoms. The insulator's edges are medians over 6 cells of the glass alone, which PET-MAD quenched and r²SCAN relaxed. They are from PBE0 with 1/ε∞ of exact exchange, in one snapshot of PET-MAD's zero-point and 300 K vibrations. The channel's edges are HSE06's at r²SCAN's lattice, with the valence edge raised as spin–orbit coupling raises r²SCAN's. The code is our DFT code, but for the channel's lattice and spin–orbit shift and the glass's ε∞, which are VASP's.", "check_against_measurements": {"summary": "This method failed its check, against internal photoemission from one group on 12 channels and photoemission from seven groups on silicon. Between channels, a change in the insulator's conduction edge over the channel's valence edge was 0.68 eV off (root mean square), where 0.5 was allowed and predicting no change gives 0.70. A change of insulator was 0.69 eV off for electrons, against 0.64, and 0.87 for holes, against 0.92. Without silica, both were about twice as far off as predicting no change. Against internal photoemission, the conduction edges of insulators other than silica lay 0.5 eV too low on silicon, on average, and 0.5 eV too high on germanium. Barriers for holes were 0.7 eV too high on average, and Al₂O₃'s and HfO₂'s on silicon 0.9 to 2.3 eV too high. Nine of the alloy channels weren't compared, SiGe among them. The channel's gap, which the barrier for electrons subtracts, is unchecked, as are the density, the permittivity and the bonds.", "properties": {}}, "known_limit": "Where our DFT code holds a lanthanide's 4f shell in the core, it uses pslibrary's PAW files with an added f projector. That projector was set by agreement with VASP, so a repeat in VASP isn't wholly independent.", "caveats": ["The potential feels no long-range field, and it sets where the ions near the interface end up, and so the interface's dipole. Melting eight pairs again in r²SCAN moved their mean barriers by up to 0.7 eV, and the standard errors leave that out.", "A stack has a gap if r²SCAN gives it over 0.3 eV at its one k-point. The others are averaged in, and the mean is unsound if they are the majority.", "The learned potential treated Pr as La. DFT has Pr with its 4f shell in the core, so the edges leave out any 4f levels.", "By our own rule, a cell is partly crystallised if its cations' strongest Bragg peak is over half a perfect crystal's. Glassy ones have 0.15 to 0.4 of it, and some lie between.", "The hybrid's gaps of these glasses can miss those of real films by about 2 eV either way. Silica's is 9.9 eV against a measured 8.9 (Afanas'ev and Stesmans, 2000)."], "why_null": "On silicon, melts by this potential put the conduction edges of Al₂O₃, AlN and ZrO₂ 0.9 to 1.7 eV below those from internal photoemission, so such melts' barriers are left null where the cations are mostly Al or mostly Zr.", "against_photoemission": "This very pair wasn't compared. In the check's Al₂O₃ on Si, the insulator's conduction edge over the channel's valence edge is 1.37 eV below the median of 4 series of measurements (whose values span 0.6 eV), and the barrier for holes is 1.87 eV above the median of 6 series of measurements (whose values span 1.0 eV). This design may miss by another amount.", "this_stack": {"electron_barrier_ev": null, "hole_barrier_ev": null, "r2scan_gap_at_one_k_point_ev": 1.22}, "mean_of_all_stacks": {"electron_barrier_ev": null, "hole_barrier_ev": null, "percent_with_a_gap": 100.0}, "partly_crystallised": false, "strongest_bragg_peak_of_the_cations": 0.161, "mean_atom_of_the_channel_faces": {"bonds_to_insulator_anions": 2.0, "bonds_to_insulator_cations": 0.0, "bonds_along_the_face": 0.0, "share_with_under_four_bonds": 0.0}, "largest_force_left_ev_angstrom": 0.12, "quench_ps": 14.4, "structure_from_learned_potential": {"lattice_angstrom": [[10.88, 0.0, 0.0], [0.0, 10.88, 0.0], [0.0, 0.0, 31.141]], "sites_fractional": [["Si", 0.0173, 0.0205, 0.4308], ["Si", 0.2239, 0.2286, 0.4407], ["Si", 0.0214, 0.5307, 0.4347], ["Si", 0.2433, 0.7303, 0.4312], ["Si", 0.5213, 0.0286, 0.4386], ["Si", 0.7513, 0.2102, 0.4438], ["Si", 0.5262, 0.5159, 0.4418], ["Si", 0.7397, 0.7205, 0.4419], ["Si", 0.1261, 0.3757, 0.3959], ["Si", 0.3765, 0.1329, 0.3957], ["Si", 0.1339, 0.8778, 0.3904], ["Si", 0.3867, 0.6156, 0.3934], ["Si", 0.6381, 0.3688, 0.4009], ["Si", 0.875, 0.1239, 0.3896], ["Si", 0.6294, 0.8736, 0.3995], ["Si", 0.8758, 0.6289, 0.3917], ["Si", 0.0007, 0.2552, 0.3496], ["Si", 0.2582, 0.0058, 0.3492], ["Si", 0.0015, 0.7542, 0.3487], ["Si", 0.2516, 0.498, 0.3504], ["Si", 0.5054, 0.2563, 0.3523], ["Si", 0.7472, 0.9949, 0.3501], ["Si", 0.5038, 0.7534, 0.3514], ["Si", 0.7501, 0.4962, 0.3513], ["Si", 0.125, 0.125, 0.3057], ["Si", 0.375, 0.375, 0.3057], ["Si", 0.125, 0.625, 0.3057], ["Si", 0.375, 0.875, 0.3057], ["Si", 0.625, 0.125, 0.3057], ["Si", 0.875, 0.375, 0.3057], ["Si", 0.625, 0.625, 0.3057], ["Si", 0.875, 0.875, 0.3057], ["Si", 0.0, 0.0, 0.262], ["Si", 0.25, 0.25, 0.262], ["Si", 0.0, 0.5, 0.262], ["Si", 0.25, 0.75, 0.262], ["Si", 0.5, 0.0, 0.262], ["Si", 0.75, 0.25, 0.262], ["Si", 0.5, 0.5, 0.262], ["Si", 0.75, 0.75, 0.262], ["Si", 0.125, 0.375, 0.2184], ["Si", 0.375, 0.125, 0.2184], ["Si", 0.125, 0.875, 0.2184], ["Si", 0.375, 0.625, 0.2184], ["Si", 0.625, 0.375, 0.2184], ["Si", 0.875, 0.125, 0.2184], ["Si", 0.625, 0.875, 0.2184], ["Si", 0.875, 0.625, 0.2184], ["Si", 0.0, 0.25, 0.1747], ["Si", 0.25, 0.0, 0.1747], ["Si", 0.0, 0.75, 0.1747], ["Si", 0.25, 0.5, 0.1747], ["Si", 0.5, 0.25, 0.1747], ["Si", 0.75, 0.0, 0.1747], ["Si", 0.5, 0.75, 0.1747], ["Si", 0.75, 0.5, 0.1747], ["Si", 0.125, 0.125, 0.131], ["Si", 0.375, 0.375, 0.131], ["Si", 0.125, 0.625, 0.131], ["Si", 0.375, 0.875, 0.131], ["Si", 0.625, 0.125, 0.131], ["Si", 0.875, 0.375, 0.131], ["Si", 0.625, 0.625, 0.131], ["Si", 0.875, 0.875, 0.131], ["Si", 0.0026, 0.996, 0.0859], ["Si", 0.2511, 0.2494, 0.0856], ["Si", 0.9962, 0.5014, 0.0856], ["Si", 0.2508, 0.7518, 0.089], ["Si", 0.4964, 0.0008, 0.0871], ["Si", 0.7561, 0.2475, 0.0861], ["Si", 0.5061, 0.489, 0.0894], ["Si", 0.7523, 0.7539, 0.0876], ["Si", 0.1168, 0.3674, 0.0422], ["Si", 0.38, 0.1267, 0.0403], ["Si", 0.1345, 0.8747, 0.0419], ["Si", 0.375, 0.6155, 0.0521], ["Si", 0.6306, 0.3722, 0.0423], ["Si", 0.8787, 0.119, 0.0411], ["Si", 0.6185, 0.8711, 0.0451], ["Si", 0.8842, 0.6437, 0.0416], ["Si", 0.0286, 0.2135, 0.995], ["Si", 0.2432, 0.0106, 0.9971], ["Si", 0.0413, 0.74, 0.9921], ["Si", 0.2316, 0.5181, 0.0083], ["Si", 0.5289, 0.2273, 0.9962], ["Si", 0.7271, 0.0095, 0.0025], ["Si", 0.5135, 0.7133, 0.0073], ["Si", 0.7355, 0.5309, 0.006], ["O", 0.2909, 0.9509, 0.9513], ["O", 0.4742, 0.2672, 0.8606], ["Pr", 0.2287, 0.3074, 0.6501], ["O", 0.7528, 0.845, 0.874], ["Al", 0.8923, 0.9655, 0.5931], ["O", 0.8947, 0.8318, 0.5613], ["O", 0.5688, 0.4817, 0.8262], ["Al", 0.7479, 0.7789, 0.5406], ["O", 0.3206, 0.9786, 0.7449], ["O", 0.8922, 0.5881, 0.8488], ["O", 0.2125, 0.3742, 0.8042], ["O", 0.5491, 0.9776, 0.8252], ["Al", 0.5907, 0.6029, 0.6037], ["O", 0.4746, 0.8814, 0.8958], ["O", 0.1613, 0.4883, 0.6265], ["Al", 0.3163, 0.8769, 0.6072], ["Al", 0.3038, 0.3702, 0.7574], ["O", 0.5732, 0.6007, 0.7442], ["Pr", 0.9372, 0.6673, 0.6175], ["O", 0.183, 0.741, 0.7605], ["Pr", 0.8939, 0.2496, 0.7777], ["Al", 0.789, 0.3914, 0.6008], ["Al", 0.5405, 0.3278, 0.8138], ["O", 0.7634, 0.4763, 0.7756], ["O", 0.9596, 0.9001, 0.6393], ["Al", 0.6437, 0.5921, 0.7938], ["Al", 0.735, 0.2278, 0.8701], ["O", 0.4699, 0.4754, 0.4868], ["Al", 0.934, 0.2679, 0.678], ["Al", 0.5634, 0.7165, 0.7052], ["O", 0.8182, 0.2006, 0.7114], ["Al", 0.0824, 0.5099, 0.7206], ["Pr", 0.6106, 0.4205, 0.6961], ["O", 0.127, 0.639, 0.4456], ["O", 0.5854, 0.623, 0.6605], ["O", 0.9769, 0.0813, 0.5624], ["O", 0.6233, 0.6214, 0.99], ["O", 0.6761, 0.2228, 0.813], ["O", 0.6327, 0.1198, 0.4547], ["Pr", 0.1475, 0.6036, 0.8345], ["Al", 0.3254, 0.8849, 0.7003], ["Al", 0.879, 0.5705, 0.7917], ["O", 0.0635, 0.6236, 0.5568], ["Al", 0.4165, 0.4812, 0.539], ["Al", 0.0717, 0.775, 0.7193], ["Al", 0.012, 0.1675, 0.896], ["O", 0.1367, 0.1123, 0.9831], ["O", 0.4632, 0.3466, 0.7655], ["O", 0.634, 0.4392, 0.6065], ["O", 0.0417, 0.3299, 0.5351], ["Al", 0.0824, 0.9922, 0.6554], ["O", 0.25, 0.4856, 0.5413], ["Al", 0.685, 0.1475, 0.5902], ["Al", 0.4603, 0.5885, 0.8483], ["O", 0.842, 0.3806, 0.653], ["Al", 0.7984, 0.8525, 0.7539], ["O", 0.4046, 0.9135, 0.6534], ["O", 0.6513, 0.8951, 0.5313], ["O", 0.6849, 0.36, 0.896], ["O", 0.1383, 0.4942, 0.8952], ["O", 0.7181, 0.6849, 0.5854], ["O", 0.1597, 0.8877, 0.6914], ["O", 0.2794, 0.7851, 0.4788], ["O", 0.3034, 0.4658, 0.9671], ["Al", 0.3187, 0.9133, 0.5087], ["Al", 0.2093, 0.5892, 0.5852], ["O", 0.7067, 0.0864, 0.8902], ["O", 0.8059, 0.7351, 0.4889], ["O", 0.8758, 0.4949, 0.573], ["O", 0.4606, 0.5995, 0.5726], ["O", 0.2422, 0.7373, 0.6019], ["Al", 0.8014, 0.9732, 0.9084], ["O", 0.1169, 0.1236, 0.4478], ["Al", 0.6294, 0.0702, 0.7912], ["O", 0.4273, 0.7426, 0.9676], ["O", 0.614, 0.2139, 0.6364], ["O", 0.8359, 0.228, 0.4862], ["Al", 0.9186, 0.2186, 0.5342], ["O", 0.7921, 0.7195, 0.7922], ["Al", 0.5878, 0.854, 0.8578], ["O", 0.0077, 0.8037, 0.8494], ["O", 0.063, 0.1468, 0.7956], ["O", 0.8012, 0.2511, 0.5732], ["Al", 0.5115, 0.3242, 0.6107], ["Al", 0.5235, 0.3608, 0.9048], ["Al", 0.357, 0.8142, 0.9259], ["O", 0.7636, 0.004, 0.7706], ["O", 0.8133, 0.4833, 0.9655], ["O", 0.8985, 0.2508, 0.8633], ["O", 0.4302, 0.4964, 0.8944], ["O", 0.2649, 0.2733, 0.4875], ["O", 0.2911, 0.689, 0.8965], ["Al", 0.0693, 0.8819, 0.8963], ["Al", 0.2823, 0.5368, 0.9187], ["O", 0.6809, 0.8281, 0.7147], ["Pr", 0.6742, 0.0511, 0.6867], ["O", 0.2851, 0.2361, 0.726], ["O", 0.3118, 0.1288, 0.8089], ["O", 0.5651, 0.131, 0.5567], ["O", 0.0333, 0.7948, 0.9428], ["Al", 0.532, 0.9899, 0.5371], ["O", 0.1603, 0.1936, 0.8769], ["O", 0.9628, 0.513, 0.4816], ["O", 0.6293, 0.1168, 0.9873], ["O", 0.9632, 0.0107, 0.8987], ["O", 0.4143, 0.3415, 0.5679], ["O", 0.0206, 0.5388, 0.7728], ["O", 0.2063, 0.9286, 0.87], ["O", 0.0354, 0.3601, 0.7092], ["O", 0.3518, 0.6126, 0.8067], ["O", 0.1893, 0.9874, 0.6126], ["O", 0.4025, 0.7468, 0.7175], ["Al", 0.3185, 0.6503, 0.7527], ["O", 0.9562, 0.8538, 0.7455], ["O", 0.5381, 0.1107, 0.746], ["O", 0.1766, 0.9703, 0.5234], ["O", 0.5748, 0.7029, 0.8357], ["O", 0.0377, 0.1488, 0.6614], ["O", 0.4809, 0.2698, 0.9488], ["O", 0.1337, 0.6203, 0.9874], ["O", 0.7566, 0.0232, 0.6143], ["Al", 0.1432, 0.0686, 0.5662], ["Pr", 0.1547, 0.9487, 0.7968], ["Al", 0.8572, 0.7488, 0.8474], ["O", 0.397, 0.9158, 0.559], ["O", 0.4483, 0.9908, 0.4847], ["Al", 0.9932, 0.4865, 0.5351], ["Al", 0.2175, 0.3223, 0.538], ["Pr", 0.3796, 0.0793, 0.8833], ["O", 0.2517, 0.5092, 0.7304], ["Pr", 0.9205, 0.4437, 0.9104], ["O", 0.0309, 0.6413, 0.6923], ["O", 0.7848, 0.9391, 0.9617], ["O", 0.6274, 0.6243, 0.4507], ["O", 0.2076, 0.2102, 0.5782], ["Al", 0.3752, 0.1267, 0.7544], ["O", 0.9834, 0.2486, 0.9454], ["Al", 0.1847, 0.2265, 0.8226], ["O", 0.4397, 0.3685, 0.6595], ["O", 0.9483, 0.9535, 0.4696], ["Pr", 0.0351, 0.7941, 0.5024]]}, "structure_after_r2scan": {"lattice_angstrom": [[10.88, 0.0, 0.0], [0.0, 10.88, 0.0], [0.0, 0.0, 31.141]], "sites_fractional": [["Si", 0.0118, 0.0185, 0.4302], ["Si", 0.2181, 0.2273, 0.4373], ["Si", 0.0134, 0.5276, 0.4313], ["Si", 0.2348, 0.7251, 0.4304], ["Si", 0.517, 0.0242, 0.4365], ["Si", 0.7435, 0.2085, 0.4415], ["Si", 0.524, 0.5113, 0.4439], ["Si", 0.7361, 0.7164, 0.4423], ["Si", 0.1222, 0.3748, 0.3938], ["Si", 0.3731, 0.1307, 0.3946], ["Si", 0.1294, 0.8746, 0.3903], ["Si", 0.3839, 0.6121, 0.3951], ["Si", 0.6338, 0.3678, 0.4011], ["Si", 0.871, 0.1218, 0.3888], ["Si", 0.6272, 0.8693, 0.3995], ["Si", 0.8698, 0.629, 0.3903], ["Si", 0.9977, 0.2522, 0.3486], ["Si", 0.2547, 0.0027, 0.3489], ["Si", 0.999, 0.7522, 0.348], ["Si", 0.2509, 0.4975, 0.3499], ["Si", 0.5036, 0.2548, 0.3517], ["Si", 0.7445, 0.9919, 0.3496], ["Si", 0.501, 0.7495, 0.3517], ["Si", 0.7462, 0.4939, 0.3506], ["Si", 0.125, 0.125, 0.3057], ["Si", 0.375, 0.375, 0.3057], ["Si", 0.125, 0.625, 0.3057], ["Si", 0.375, 0.875, 0.3057], ["Si", 0.625, 0.125, 0.3057], ["Si", 0.875, 0.375, 0.3057], ["Si", 0.625, 0.625, 0.3057], ["Si", 0.875, 0.875, 0.3057], ["Si", 0.0, 0.0, 0.262], ["Si", 0.25, 0.25, 0.262], ["Si", 0.0, 0.5, 0.262], ["Si", 0.25, 0.75, 0.262], ["Si", 0.5, 0.0, 0.262], ["Si", 0.75, 0.25, 0.262], ["Si", 0.5, 0.5, 0.262], ["Si", 0.75, 0.75, 0.262], ["Si", 0.125, 0.375, 0.2184], ["Si", 0.375, 0.125, 0.2184], ["Si", 0.125, 0.875, 0.2184], ["Si", 0.375, 0.625, 0.2184], ["Si", 0.625, 0.375, 0.2184], ["Si", 0.875, 0.125, 0.2184], ["Si", 0.625, 0.875, 0.2184], ["Si", 0.875, 0.625, 0.2184], ["Si", 0.0, 0.25, 0.1747], ["Si", 0.25, 0.0, 0.1747], ["Si", 0.0, 0.75, 0.1747], ["Si", 0.25, 0.5, 0.1747], ["Si", 0.5, 0.25, 0.1747], ["Si", 0.75, 0.0, 0.1747], ["Si", 0.5, 0.75, 0.1747], ["Si", 0.75, 0.5, 0.1747], ["Si", 0.125, 0.125, 0.131], ["Si", 0.375, 0.375, 0.131], ["Si", 0.125, 0.625, 0.131], ["Si", 0.375, 0.875, 0.131], ["Si", 0.625, 0.125, 0.131], ["Si", 0.875, 0.375, 0.131], ["Si", 0.625, 0.625, 0.131], ["Si", 0.875, 0.875, 0.131], ["Si", 0.0011, 0.9982, 0.0858], ["Si", 0.2499, 0.2501, 0.0852], ["Si", 0.995, 0.5029, 0.0855], ["Si", 0.2498, 0.7528, 0.0889], ["Si", 0.4959, 0.0015, 0.0865], ["Si", 0.7535, 0.2496, 0.0856], ["Si", 0.5045, 0.4902, 0.089], ["Si", 0.7516, 0.755, 0.0872], ["Si", 0.1147, 0.3691, 0.0417], ["Si", 0.3779, 0.1279, 0.0392], ["Si", 0.1327, 0.8768, 0.0417], ["Si", 0.3737, 0.6174, 0.0516], ["Si", 0.6275, 0.3733, 0.0409], ["Si", 0.8766, 0.1214, 0.0406], ["Si", 0.6174, 0.8717, 0.0441], ["Si", 0.8828, 0.6443, 0.041], ["Si", 0.0253, 0.2165, 0.9944], ["Si", 0.2386, 0.0132, 0.9964], ["Si", 0.041, 0.7422, 0.992], ["Si", 0.2304, 0.5196, 0.0082], ["Si", 0.5268, 0.2263, 0.9947], ["Si", 0.7265, 0.0114, 0.0019], ["Si", 0.5103, 0.7149, 0.0063], ["Si", 0.7327, 0.5333, 0.0054], ["O", 0.2849, 0.9544, 0.9498], ["O", 0.4734, 0.2726, 0.8577], ["Pr", 0.2409, 0.3102, 0.6424], ["O", 0.7505, 0.8536, 0.8735], ["Al", 0.8857, 0.965, 0.592], ["O", 0.896, 0.8307, 0.5604], ["O", 0.557, 0.5013, 0.8288], ["Al", 0.7496, 0.7717, 0.5411], ["O", 0.3103, 0.983, 0.7417], ["O", 0.8816, 0.5932, 0.8489], ["O", 0.2069, 0.3775, 0.8025], ["O", 0.5431, 0.9943, 0.8257], ["Al", 0.5958, 0.6087, 0.6077], ["O", 0.4752, 0.8996, 0.8976], ["O", 0.1536, 0.4896, 0.6247], ["Al", 0.3062, 0.8718, 0.6038], ["Al", 0.3003, 0.3773, 0.7552], ["O", 0.5617, 0.6253, 0.7471], ["Pr", 0.9426, 0.6646, 0.6152], ["O", 0.1688, 0.7458, 0.7605], ["Pr", 0.8945, 0.2554, 0.7751], ["Al", 0.792, 0.3914, 0.6012], ["Al", 0.5388, 0.348, 0.8133], ["O", 0.744, 0.4877, 0.7746], ["O", 0.9541, 0.9039, 0.6385], ["Al", 0.6278, 0.6138, 0.7973], ["Al", 0.7347, 0.2364, 0.8672], ["O", 0.4732, 0.4654, 0.4896], ["Al", 0.9449, 0.2677, 0.6773], ["Al", 0.551, 0.7355, 0.7062], ["O", 0.8231, 0.2005, 0.7082], ["Al", 0.0713, 0.5107, 0.7219], ["Pr", 0.6012, 0.448, 0.7053], ["O", 0.1164, 0.6361, 0.4458], ["O", 0.58, 0.6375, 0.6636], ["O", 0.9687, 0.0835, 0.5616], ["O", 0.6197, 0.6229, 0.9889], ["O", 0.6746, 0.2386, 0.8104], ["O", 0.6264, 0.1165, 0.453], ["Pr", 0.1396, 0.6009, 0.8321], ["Al", 0.3136, 0.8873, 0.6975], ["Al", 0.8631, 0.5755, 0.7921], ["O", 0.057, 0.6139, 0.5518], ["Al", 0.4224, 0.4697, 0.5426], ["Al", 0.0585, 0.7783, 0.7185], ["Al", 0.011, 0.1738, 0.8947], ["O", 0.132, 0.1144, 0.9816], ["O", 0.4625, 0.371, 0.7643], ["O", 0.6451, 0.4478, 0.6174], ["O", 0.0249, 0.3316, 0.533], ["Al", 0.0798, 0.9939, 0.6532], ["O", 0.2552, 0.4749, 0.5423], ["Al", 0.6721, 0.1455, 0.5884], ["Al", 0.4418, 0.6089, 0.853], ["O", 0.8744, 0.3813, 0.6478], ["Al", 0.7888, 0.8646, 0.755], ["O", 0.3924, 0.9073, 0.6503], ["O", 0.6415, 0.8751, 0.5301], ["O", 0.6828, 0.3654, 0.894], ["O", 0.1332, 0.5066, 0.8955], ["O", 0.7244, 0.6911, 0.5902], ["O", 0.1498, 0.8858, 0.6892], ["O", 0.2658, 0.7816, 0.4785], ["O", 0.3, 0.4662, 0.9667], ["Al", 0.3111, 0.9114, 0.5062], ["Al", 0.2002, 0.5837, 0.5813], ["O", 0.7119, 0.094, 0.8869], ["O", 0.8082, 0.7292, 0.489], ["O", 0.859, 0.5001, 0.5691], ["O", 0.4724, 0.5924, 0.5739], ["O", 0.2267, 0.7342, 0.5973], ["Al", 0.8024, 0.9813, 0.9076], ["O", 0.1126, 0.1222, 0.446], ["Al", 0.6233, 0.0849, 0.7906], ["O", 0.4234, 0.7446, 0.9663], ["O", 0.6072, 0.2096, 0.6361], ["O", 0.8243, 0.2268, 0.4849], ["Al", 0.9036, 0.2169, 0.5328], ["O", 0.7816, 0.7288, 0.7933], ["Al", 0.5849, 0.8716, 0.8585], ["O", 0.0069, 0.8049, 0.8489], ["O", 0.0589, 0.1462, 0.7948], ["O", 0.7868, 0.2532, 0.5718], ["Al", 0.5208, 0.3392, 0.6199], ["Al", 0.521, 0.3622, 0.9034], ["Al", 0.3591, 0.8218, 0.9247], ["O", 0.7588, 0.0169, 0.7713], ["O", 0.8095, 0.4897, 0.9641], ["O", 0.8995, 0.2606, 0.8613], ["O", 0.4237, 0.4927, 0.8945], ["O", 0.255, 0.2765, 0.4843], ["O", 0.3126, 0.6887, 0.8915], ["Al", 0.0693, 0.8861, 0.8958], ["Al", 0.2808, 0.539, 0.9186], ["O", 0.6688, 0.8462, 0.716], ["Pr", 0.6753, 0.0595, 0.6862], ["O", 0.2854, 0.2434, 0.7242], ["O", 0.3066, 0.1309, 0.8069], ["O", 0.5614, 0.1166, 0.5528], ["O", 0.035, 0.7973, 0.942], ["Al", 0.5269, 0.9757, 0.5346], ["O", 0.1597, 0.1977, 0.8754], ["O", 0.9472, 0.502, 0.4766], ["O", 0.6291, 0.118, 0.9856], ["O", 0.9643, 0.0162, 0.8973], ["O", 0.4246, 0.341, 0.5774], ["O", 0.0052, 0.5389, 0.774], ["O", 0.2062, 0.9293, 0.8682], ["O", 0.0249, 0.3577, 0.716], ["O", 0.3405, 0.622, 0.8068], ["O", 0.1832, 0.987, 0.6093], ["O", 0.3884, 0.7531, 0.7172], ["Al", 0.3072, 0.6577, 0.753], ["O", 0.9453, 0.8603, 0.7449], ["O", 0.532, 0.1199, 0.7448], ["O", 0.1697, 0.9706, 0.5211], ["O", 0.5599, 0.7218, 0.8374], ["O", 0.0517, 0.1534, 0.6605], ["O", 0.479, 0.2637, 0.946], ["O", 0.1362, 0.6245, 0.9864], ["O", 0.75, 0.0239, 0.613], ["Al", 0.1361, 0.0702, 0.5634], ["Pr", 0.1519, 0.9512, 0.796], ["Al", 0.8541, 0.7555, 0.8478], ["O", 0.3887, 0.9077, 0.5562], ["O", 0.4436, 0.9817, 0.4821], ["Al", 0.9711, 0.4869, 0.5304], ["Al", 0.1936, 0.3241, 0.5323], ["Pr", 0.3752, 0.0887, 0.8818], ["O", 0.2399, 0.5171, 0.731], ["Pr", 0.9149, 0.4467, 0.9091], ["O", 0.0187, 0.6411, 0.6925], ["O", 0.7851, 0.9445, 0.9603], ["O", 0.6247, 0.6207, 0.4532], ["O", 0.2009, 0.2136, 0.5731], ["Al", 0.3684, 0.1285, 0.7521], ["O", 0.9815, 0.2546, 0.9441], ["Al", 0.1808, 0.229, 0.8206], ["O", 0.4393, 0.3793, 0.6662], ["O", 0.9404, 0.9584, 0.47], ["Pr", 0.032, 0.7968, 0.4999]]}, "definitions": "The barrier for holes is the channel's valence edge less the insulator's, and that for electrons is the insulator's conduction edge less the channel's. By our own rule, the glass's valence edge passes over one filled level for every 20 anions, which in oxides usually puts it 0.2 to 0.7 eV under the highest, and with nitrogen can put it further. Its conduction edge passes over up to as many empty levels that are spread over fewer than ten atoms.", "run_times": ["r²SCAN and HSE06 on the channel's crystal in our DFT code (8 atoms): 26 s on 16 vCPUs (Intel Xeon).", "melt, quench and vibrations of the glass with PET-MAD, 6 runs (115 atoms): 1,001 to 2,831 s each on 4 vCPUs (AMD EPYC, Intel Xeon).", "r²SCAN relaxation of the glass in our DFT code, 6 runs (115 atoms): 110 to 371 s each on 16 vCPUs (AMD EPYC, Intel Xeon).", "levels of the glass in our DFT code, once with HSE06 and twice with dielectric-dependent PBE0, 6 runs (115 atoms): 184 to 453 s each on 16 vCPUs (AMD EPYC, Intel Xeon).", "melt and quench of the insulator on the channel with PET-MAD, 10 runs (229 atoms): 848 to 2,642 s each on 16 vCPUs (AMD EPYC).", "r²SCAN relaxation of the stack in our DFT code, 10 runs (229 atoms): 116 to 246 s each on 16 vCPUs (AMD EPYC, Intel Xeon)."]}